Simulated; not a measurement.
{"formula": "Mn3Fe", "space_group": "Pmmm", "property": "optical response and colour of a metal", "method": {"name": "r²SCAN", "program": "dft", "known_error": "In our tests on 21 metals, its reflectance near 633 nm missed the measured one by 4 percentage points in the median, but by 19 to 28 in copper, TiN and AuAl₂, and in an earlier test by 38 in VN."}, "notes": ["The spectrum is that of independent particles, without local fields or spin–orbit coupling. The free electrons' damping isn't calculated, but taken as 0.1 eV. The transitions between bands are smeared by 0.1 eV, and their lifetimes, which would smooth peaks and dips, are left out.", "A reflectance is a flat surface's at normal incidence, and the colour is that of its mirror reflection in daylight. They and ε are means over polarisations. The film is free-standing and has that mean ε, and the sunlight is AM1.5G. The sphere is far smaller than the wavelength, and a value for a range is a mean over photon energy. The dip is the lowest clear local minimum from 390 to 750 nm, and its place is only rough.", "These are the figures of the magnetic order that is given, and can change much with that order. The plasma energy and colour can be far off if the moments are false.", "The lowest plasmon is taken as the first energy at which ε₁ rises through zero with an ε₂ under 2, or under 5 if that zero is sharp. The strongest peak of energy loss can lie far higher. Over 8 eV ε₁ often grazes zero, so the plasmon can be many eV wide, and another zero could have counted. Its energy hasn't been tested against measurement.", "The remaining notes are on the crystal's structure and ground state.", "r²SCAN puts the magnetic metals Cr, Fe and Co too low in energy beside many of their compounds, so one that has been made can seem unstable, most of all where that element is among its competing phases.", "r²SCAN can give a metal moments that are too large, or that the real one lacks, and can choose the wrong order.", "r²SCAN's large moments on Mn made several metals' volumes over 5% too large in our tests."], "caution": "The crystal's structure or ground state is in some doubt; see the notes after the results.", "structure": {"cell": {"a": 2.854, "b": 3.25, "c": 5.704}, "sites": [["Mn", "1a", 0, 0, 0], ["Mn", "2t", 0.5, 0.5, 0.2575], ["Fe", "1c", 0, 0, 0.5]], "relaxed_in": "r²SCAN", "starting_structure": "a calculated one from the Materials Project"}, "values": {"unscreened_plasma_energy_of_free_electrons_eV": 4.3, "least_unscreened_plasma_energy_over_polarisations_eV": 2.85, "polarisation_of_plasmon_and_onset": "along a", "lowest_plasmon_eV": 14.98, "interband_onset_eV": null, "reflectance_percent": {"450 nm": 52, "550 nm": 52, "633 nm": 54, "650 nm": 55}, "permittivity_at_633_nm": {"ε1": 1.7, "ε2": 23}, "dip_in_reflectance": {"wavelength_nm": 470, "reflectance_percent": 51}, "interband_ε2": {"0.5 eV": 34, "0.75 eV": 32, "1 eV": 30, "1.25 eV": 26, "1.5 eV": 27, "2 eV": 22, "3 eV": 18, "5 eV": 7.4}, "colour_CIELAB": {"L*": 78, "a*": 1, "b*": 1, "C*": 2}, "sunlight_absorbed_by_an_opaque_piece_percent": 43, "daylight_through_a_10_nm_film_percent": 22, "width_of_hyperbolic_range_eV": 0.0, "absorption_of_a_small_sphere_in_water_um2_per_um3": {"400 to 700 nm": 13, "700 to 1350 nm": 5.0}, "mean_interband_ε2_from_800_to_2500_nm": 29}, "ground_state": {"method": "r²SCAN", "program": "dft", "energy_above_hull_meV_per_atom": 40, "magnetic_order": "ferrimagnetic"}, "notes_on_the_results": {"notes": ["The free electrons' plasma energy is 4.30 eV (5.1 along a, 4.7 along b and 2.8 along c). The plasmon is given for light polarised along a, where the crystal conducts best. That polarisation's ε₁ first rises through zero at 1.95 eV, but with an ε₂ of 19 that is too damped to count as a plasmon. The lowest zero that is sharp, or has little loss, is the plasmon at 14.98 eV.", "For light polarised along a, the ε₂ of the transitions between bands is already over 1 at 0.3 eV, the lowest energy that is looked at, so no onset is given. A clear window, in which it stays under 1 just above the plasmon, is looked for only where the plasmon lies under 5 eV.", "At 633 nm, depending on the polarisation, it reflects 53% along a, 55% along b and 55% along c, a contrast of 3 points by the unrounded values.", "The absorption of a small sphere of it in water has no strong, clear peak between 0.5 and 5 eV, but rises to 73 μm² per μm³ by 5 eV. The sphere's plasmon needs ε₁ near −3.5 and a small ε₂.", "From 0.39 eV to 1.94 eV, ε₁ is negative for one polarisation and positive for another, and that is the widest of several such stretches. But to count as hyperbolic it has to be larger in size than ε₂ in both, and no such range is 0.05 eV wide. Within that stretch it comes nearest at 0.72 eV, where ε is −28 + 32i along a, −15 + 37i along b and 20 + 41i along c.", "The remaining notes are on the crystal's structure and ground state.", "The crystal's relaxation moved far from the starting structure."]}, "run_times": {"this_property": ["r²SCAN single point with independent-particle optics (4 atoms, 3,840 k-points, 38 empty bands, spin-polarised): 7.5 min on 16 vCPUs (AMD EPYC)."]}}